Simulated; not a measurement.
{"formula": "Ca2PtAu", "space_group": "P2_1/m", "property": "relaxed structure and formation energy", "method": {"name": "r²SCAN", "program": "our DFT code", "known_error": "On alloys and other crystals with few anions or none in our tests, it missed measured formation enthalpies by 0.05 eV per atom and volumes by 1.5% on average. Its competing phases and elements may have used any of our builds. Put on one zero, their energies agreed within 0.13 meV per atom in nine of ten, but about one magnetic run in fifty ended in another state."}, "notes": ["A learned potential took the relaxation's first steps, and DFT finished it. No distortion of lower symmetry was looked for, except any that an order of spins or orbitals brings, so the crystal may be unstable against one.", "The values with spin–orbit coupling rest on a further run, with no atom moved. All the others leave it out. In our tests on six compounds, our DFT code and VASP differed by 0.01 eV per atom on average in the coupling's effect on the formation energy.", "The hull is built from a list of measured and predicted phases of these elements, in the same method. Most of those were relaxed by a learned potential and then loosely by DFT, which in a few left the potential's cell as it was.", "In our tests the cohesive energies of 22 transition metals missed by 0.4 eV per atom on average, and a compound carries its elements' errors in proportion.", "The states at the Fermi level are averaged over about 0.1 eV.", "A label such as Ca1 counts that element's sites, in the structure's order.", "The formation energy is relative to fcc Ca, fcc Pt and fcc Au."], "values": {"formation_energy_eV_per_atom": -0.933, "energy_above_hull_meV_per_atom": 0, "cohesive_energy_eV_per_atom": 4.25, "band_gap_eV": 0.0, "states_at_fermi_level_per_eV_per_atom": 0.34, "unenhanced_sommerfeld_coefficient_mJ_per_K2_per_mol_of_atoms": 0.79, "density_g_per_cm3": 8.21, "volume_Å3_per_atom": 23.89, "magnetic_order": "none", "formation_energy_with_spin_orbit_eV_per_atom": -0.901, "band_gap_with_spin_orbit_eV": 0.0, "states_at_fermi_level_with_spin_orbit_per_eV_per_atom": 0.36, "dimensions_of_bonding": 3, "is_polar": false, "nearest_neighbours_Å": {"Pt–Au": 2.81, "Ca–Pt": 3.02}, "neighbours": {"Ca1": "4 Pt (2 at 3.02, 1 at 3.03 and 1 at 3.14 Å), 3 Au (2 at 3.07 and 1 at 3.11 Å) and 7 Ca at 3.71 to 3.86 Å", "Ca2": "3 Pt (2 at 3.02 and 1 at 3.08 Å), 4 Au (1 at 3.04 and 3 at 3.08 Å) and 7 Ca at 3.70 to 3.93 Å", "Pt": "2 Au at 2.81 Å and 7 Ca at 3.02 to 3.14 Å", "Au": "2 Pt at 2.81 Å and 7 Ca at 3.04 to 3.11 Å"}, "lowest_mixture_of_other_formulas": [{"formula": "Ca4PtAu3", "space_group": "Pmm2", "share_of_atoms": 0.667, "formation_energy_eV_per_atom": -0.888, "structure_is_from": "Alexandria"}, {"formula": "CaPt", "space_group": "P6_3/mmc", "share_of_atoms": 0.333, "formation_energy_eV_per_atom": -0.971, "structure_is_by_analogy": true}], "energy_above_that_mixture_meV_per_atom": -17}, "structure": {"cell": {"a": 5.788, "b": 4.438, "c": 7.935, "beta": 110.36}, "sites": [["Ca", "2e", 0.2113, 0.25, 0.4343], ["Ca", "2e", 0.2269, 0.25, 0.9245], ["Pt", "2e", 0.6529, 0.25, 0.2898], ["Au", "2e", 0.666, 0.25, 0.7891]], "relaxed_in": "r²SCAN", "before_relaxation": {"source": "a calculated one from the Alexandria database", "space_group": "P2_1/m", "cell": {"a": 5.818, "b": 4.479, "c": 7.997, "beta": 110.46}, "sites": [["Ca", "2e", 0.2119, 0.25, 0.435], ["Ca", "2e", 0.2279, 0.25, 0.9243], ["Pt", "2e", 0.6548, 0.25, 0.2895], ["Au", "2e", 0.6679, 0.25, 0.7894]]}}, "notes_on_the_results": {"notes": ["Another structure of this formula, one from the Materials Project in space group Fm-3m, lies 45 meV per atom above the crystal.", "The relaxed crystal is itself among the listed phases, one from Alexandria.", "No lower state came from starting with parallel spins."]}, "run_times": {"relaxation_and_ground_state": ["The learned potential PET-MAD, first guess at the structure, which DFT may not use (8 atoms): 16 s on 4 vCPUs (AMD EPYC).", "Our DFT code, r²SCAN single point, 2 runs (8 atoms): 10 s (48 k-points, spin-polarised) and 11 s (200 k-points, light settings) on 4 vCPUs (AMD EPYC).", "Our DFT code, r²SCAN single point, 3 runs (8 atoms): from 8 s (200 k-points, spin-polarised, light settings) to 14 s (490 k-points) on 16 vCPUs (AMD EPYC), summing to 36 s.", "Our DFT code, r²SCAN relaxation (8 atoms, 210 k-points, 4 steps): 9 s on 16 vCPUs (AMD EPYC).", "Our DFT code, r²SCAN single point with band energies (8 atoms, 240 k-points, bands at 324 k-points): 12 s on 16 vCPUs (AMD EPYC).", "Our DFT code, r²SCAN single point with density of states (8 atoms, 96 k-points, 768-point k-mesh for the density of states): 10 s on 16 vCPUs (AMD EPYC).", "Our DFT code, r²SCAN+SOC single point with density of states (8 atoms, 96 k-points, 768-point k-mesh for the density of states): 36 s on 16 vCPUs (AMD EPYC).", "Together these used 30 vCPU-minutes."]}}